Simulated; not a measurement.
{"formula": "Mg3Ir", "space_group": "P6_3/mmc", "property": "relaxed structure and formation energy", "method": {"name": "r²SCAN", "program": "our DFT code", "known_error": "On alloys and other crystals with few anions or none in our tests, it missed measured formation enthalpies by 0.05 eV per atom and volumes by 1.5% on average. Its competing phases and elements may have used one too. Put on one zero, their energies agreed within 0.13 meV per atom in nine of ten, but about one magnetic run in fifty ended in another state."}, "notes": ["A learned potential took the relaxation's first steps, and DFT finished it. No distortion of lower symmetry was looked for, except any that an order of spins or orbitals brings, so the crystal may be unstable against one.", "The values with spin–orbit coupling rest on a further run, with no atom moved. All the others leave it out. In our tests on six compounds, our DFT code and VASP differed by 0.01 eV per atom on average in the coupling's effect on the formation energy.", "The hull is built from a list of measured and predicted phases of these elements, in the same method. Most of those were relaxed by a learned potential and then loosely by DFT, which in a few left the potential's cell as it was.", "In our tests the cohesive energies of 22 transition metals missed by 0.4 eV per atom on average, and a compound carries its elements' errors in proportion.", "The states at the Fermi level are averaged over about 0.1 eV.", "A label such as Mg1 counts that element's sites, in the structure's order.", "The formation energy is relative to hcp Mg and fcc Ir.", "A real form can lie above another if it is made at high pressure or temperature. DFT can also misrank two forms, as r²SCAN puts rutile above anatase, and hcp Co above bcc."], "structure": {"cell": {"a": 4.551, "c": 8.207}, "sites": [["Mg", "2b", 0, 0, 0.25], ["Mg", "4f", "1/3", "2/3", 0.5779], ["Ir", "2c", "1/3", "2/3", 0.25]], "relaxed_in": "r²SCAN", "before_relaxation": {"source": "a calculated one from the Materials Project", "space_group": "P6_3/mmc", "cell": {"a": 4.543, "c": 8.182}, "sites": [["Mg", "2b", 0, 0, 0.25], ["Mg", "4f", "1/3", "2/3", 0.5781], ["Ir", "2c", "1/3", "2/3", 0.25]]}}, "values": {"formation_energy_eV_per_atom": -0.334, "energy_above_hull_meV_per_atom": 16, "cohesive_energy_eV_per_atom": 3.4, "band_gap_eV": 0.0, "states_at_fermi_level_per_eV_per_atom": 0.35, "unenhanced_sommerfeld_coefficient_mJ_per_K2_per_mol_of_atoms": 0.82, "density_g_per_cm3": 5.98, "volume_Å3_per_atom": 18.4, "magnetic_order": "none", "formation_energy_with_spin_orbit_eV_per_atom": -0.319, "band_gap_with_spin_orbit_eV": 0.0, "states_at_fermi_level_with_spin_orbit_per_eV_per_atom": 0.36, "dimensions_of_bonding": 3, "is_polar": false, "nearest_neighbours_Å": {"Mg–Ir": 2.63}, "neighbours": {"Mg1": "3 Ir at 2.63 Å and 6 Mg at 2.98 Å", "Mg2": "4 Ir (1 at 2.69 and 3 at 2.98 Å) and 7 Mg (1 at 2.83, 3 at 2.92 and 3 at 2.98 Å)", "Ir": "11 Mg (3 at 2.63, 2 at 2.69 and 6 at 2.98 Å)"}, "lowest_mixture_of_other_formulas": [{"formula": "Mg5Ir2", "space_group": "P6_3/mmc", "share_of_atoms": 0.729, "formation_energy_eV_per_atom": -0.35, "structure_is_by_analogy": true}, {"formula": "Mg11Ir2", "space_group": "I-43m", "share_of_atoms": 0.271, "formation_energy_eV_per_atom": -0.241, "structure_is_by_analogy": true}], "energy_above_that_mixture_meV_per_atom": -13}, "measured": ["Measured: volume 18.43 Å³/atom (diffraction)."], "notes_on_the_results": {"notes": ["The crystal lies 16 meV per atom above another structure of this formula, one from the Materials Project in space group P6_3cm. That structure has a formation energy of −0.350 eV per atom and 18.3 Å³ per atom, and is listed with 24 atoms in its primitive cell. On its own mesh of k-points, that structure's gap is zero in r²SCAN. The Materials Project or the COD lists a sample in that space group.", "The relaxed crystal is itself among the listed phases, one from the Materials Project, and the Materials Project or the COD lists a sample in its space group.", "No moments survive from a start with parallel spins."]}, "run_times": {"relaxation_and_ground_state": ["Our DFT code, r²SCAN single point, 4 runs (8 atoms): from 6 s (320 k-points, light settings) to 11 s (320 k-points, spin-polarised, light settings) on 4 vCPUs (AMD EPYC), summing to 33 s.", "Our DFT code, r²SCAN relaxation (8 atoms, 320 k-points, 4 steps): 8 s on 4 vCPUs (AMD EPYC).", "Our DFT code, r²SCAN relaxation (8 atoms, 726 k-points, 4 steps): 8 s on 16 vCPUs (AMD EPYC).", "Our DFT code, r²SCAN single point with band energies (8 atoms, 405 k-points, bands at 147 k-points): 15 s on 4 vCPUs (AMD EPYC).", "Our DFT code, r²SCAN single point with density of states (8 atoms, 196 k-points, 1,568-point k-mesh for the density of states): 10 s on 4 vCPUs (AMD EPYC).", "Our DFT code, r²SCAN+SOC single point with density of states (8 atoms, 196 k-points, 1,568-point k-mesh for the density of states): 11 s on 16 vCPUs (AMD EPYC).", "Together these used 9.5 vCPU-minutes."]}}